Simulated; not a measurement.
{"material": "amorphous Ge₀.₆Sc₀.₄O₁.₈ on GaN", "family": "amorphous insulators on GaN and silicon carbide", "design": {"channel": "GaN", "host": "Ge", "guest": "Sc", "share": 0.4, "nitrogen": 0}, "what": "one periodic stack of amorphous Ge₀.₆Sc₀.₄O₁.₈ and GaN(0001), with two interfaces", "formula": "Ga120Sc16Ge24H18N120O81", "method": "Quenched from the melt with the learned potential PET-MAD, and partly relaxed in r²SCAN with the channel's inner planes held. The barriers use this stack's line-up, HSE06 edges for the channel, and dielectric-dependent PBE0 edges for the vibrating glass. The channel is two mirrored halves, whose backs are capped with hydrogen and face each other across a gap.", "check_against_measurements": {"summary": "Barriers for holes were compared with 18 photoemission values from three groups, mostly of simple oxides on GaN. A change of insulator within one group's values was 0.63 eV off, against 1.03 eV for predicting no change, but among the metal oxides alone it was hardly better than predicting no change. Barriers for electrons failed the same check (1.6 eV off, no better than no change), and oxynitrides, the interface's own dipole and the other properties are unchecked.", "properties": {"barrier for holes": {"bar": "missed, with an error in a change of 0.63 eV, where 0.5 was allowed and predicting no change gives 1.03", "least_change_taken_as_resolved": "0.65 eV"}}, "failed": {"barrier for electrons": "an error in a change of 1.63 eV, against a bar of 0.50 and 1.60 for predicting no change"}}, "known_limit": "Against 12 measured cases on GaN and SiC, ten of this method's conduction edges were within about 0.8 eV, as often high as low. MgO's was about 3 eV too low, and that of an oxide of Al and Ti 1.5 eV too high. So a change in the barrier for electrons between insulators was no better than predicting none.", "caveats": ["By our own rule, a cell is partly crystallised if its cations' strongest Bragg peak is over half a perfect crystal's. Glassy ones have 0.15 to 0.4 of it, and some lie between.", "The hybrid's gaps of these glasses can miss those of real films by about 2 eV either way. Silica's is 9.9 eV against a measured 8.9 (Afanas'ev and Stesmans, 2000), and MgO's barriers on GaN are 2.3 eV for holes and 0.1 for electrons, against a measured 1.2 and 2.8 (Supardan and colleagues, 2019)."], "quench_ps": 13.8, "partly_crystallised": false, "strongest_bragg_peak_of_the_cations": 0.42, "barriers_ev": {"electrons": 1.511, "holes": 1.444}, "r2scan_gap_at_one_k_point_ev": 2.423, "largest_force_left_ev_angstrom": 0.096, "structure_from_learned_potential": {"lattice_angstrom": [[9.567, 5.524, 0.0], [-9.567, 5.524, 0.0], [0.0, 0.0, 46.791]], "sites_fractional": [["Ga", 0.9968, 0.4928, 0.6004], ["Ga", 0.177, 0.8363, 0.601], ["Ga", 0.9974, 0.9936, 0.6015], ["Ga", 0.1719, 0.3344, 0.6015], ["Ga", 0.3307, 0.6629, 0.5984], ["Ga", 0.3377, 0.1671, 0.599], ["Ga", 0.5042, 0.4998, 0.5971], ["Ga", 0.6635, 0.8258, 0.5972], ["Ga", 0.5023, 0.9971, 0.5973], ["Ga", 0.6658, 0.3314, 0.5984], ["Ga", 0.8381, 0.6609, 0.6008], ["Ga", 0.8355, 0.1632, 0.6003], ["N", 0.1624, 0.6642, 0.5864], ["N", 0.3356, 0.9995, 0.585], ["N", 0.1647, 0.1623, 0.5881], ["N", 0.3358, 0.4985, 0.5852], ["N", 0.499, 0.8268, 0.5846], ["N", 0.5012, 0.3323, 0.5845], ["N", 0.6754, 0.666, 0.5852], ["N", 0.8331, 0.9942, 0.5859], ["N", 0.6707, 0.1665, 0.586], ["N", 0.8331, 0.4962, 0.5854], ["N", 0.0052, 0.8312, 0.588], ["N", 0.0034, 0.3294, 0.5866], ["Ga", 0.1653, 0.6665, 0.5446], ["Ga", 0.3329, 0.9996, 0.5439], ["Ga", 0.166, 0.1662, 0.5452], ["Ga", 0.333, 0.4995, 0.5439], ["Ga", 0.4997, 0.8321, 0.5434], ["Ga", 0.5002, 0.3329, 0.5435], ["Ga", 0.6686, 0.6667, 0.5438], ["Ga", 0.8339, 0.9996, 0.5443], ["Ga", 0.6679, 0.1671, 0.5442], ["Ga", 0.8336, 0.4999, 0.5442], ["Ga", 0.0009, 0.8332, 0.5452], ["Ga", 0.0008, 0.333, 0.5448], ["N", 0.0, 0.5, 0.5305], ["N", 0.1667, 0.8333, 0.5305], ["N", 0.0, 0.0, 0.5305], ["N", 0.1667, 0.3333, 0.5305], ["N", 0.3333, 0.6667, 0.5305], ["N", 0.3333, 0.1667, 0.5305], ["N", 0.5, 0.5, 0.5305], ["N", 0.6667, 0.8333, 0.5305], ["N", 0.5, 0.0, 0.5305], ["N", 0.6667, 0.3333, 0.5305], ["N", 0.8333, 0.6667, 0.5305], ["N", 0.8333, 0.1667, 0.5305], ["Ga", 0.0, 0.5, 0.4886], ["Ga", 0.1667, 0.8333, 0.4886], ["Ga", 0.0, 0.0, 0.4886], ["Ga", 0.1667, 0.3333, 0.4886], ["Ga", 0.3333, 0.6667, 0.4886], ["Ga", 0.3333, 0.1667, 0.4886], ["Ga", 0.5, 0.5, 0.4886], ["Ga", 0.6667, 0.8333, 0.4886], ["Ga", 0.5, 0.0, 0.4886], ["Ga", 0.6667, 0.3333, 0.4886], ["Ga", 0.8333, 0.6667, 0.4886], ["Ga", 0.8333, 0.1667, 0.4886], ["N", 0.1667, 0.6667, 0.4749], ["N", 0.3333, 1.0, 0.4749], ["N", 0.1667, 0.1667, 0.4749], ["N", 0.3333, 0.5, 0.4749], ["N", 0.5, 0.8333, 0.4749], ["N", 0.5, 0.3333, 0.4749], ["N", 0.6667, 0.6667, 0.4749], ["N", 0.8333, 1.0, 0.4749], ["N", 0.6667, 0.1667, 0.4749], ["N", 0.8333, 0.5, 0.4749], ["N", 0.0, 0.8333, 0.4749], ["N", 1.0, 0.3333, 0.4749], ["Ga", 0.1667, 0.6667, 0.4331], ["Ga", 0.3333, 1.0, 0.4331], ["Ga", 0.1667, 0.1667, 0.4331], ["Ga", 0.3333, 0.5, 0.4331], ["Ga", 0.5, 0.8333, 0.4331], ["Ga", 0.5, 0.3333, 0.4331], ["Ga", 0.6667, 0.6667, 0.4331], ["Ga", 0.8333, 1.0, 0.4331], ["Ga", 0.6667, 0.1667, 0.4331], ["Ga", 0.8333, 0.5, 0.4331], ["Ga", 0.0, 0.8333, 0.4331], ["Ga", 1.0, 0.3333, 0.4331], ["N", 0.0, 0.5, 0.4194], ["N", 0.1667, 0.8333, 0.4194], ["N", 0.0, 0.0, 0.4194], ["N", 0.1667, 0.3333, 0.4194], ["N", 0.3333, 0.6667, 0.4194], ["N", 0.3333, 0.1667, 0.4194], ["N", 0.5, 0.5, 0.4194], ["N", 0.6667, 0.8333, 0.4194], ["N", 0.5, 0.0, 0.4194], ["N", 0.6667, 0.3333, 0.4194], ["N", 0.8333, 0.6667, 0.4194], ["N", 0.8333, 0.1667, 0.4194], ["Ga", 0.0, 0.5, 0.3776], ["Ga", 0.1667, 0.8333, 0.3776], ["Ga", 0.0, 0.0, 0.3776], ["Ga", 0.1667, 0.3333, 0.3776], ["Ga", 0.3333, 0.6667, 0.3776], ["Ga", 0.3333, 0.1667, 0.3776], ["Ga", 0.5, 0.5, 0.3776], ["Ga", 0.6667, 0.8333, 0.3776], ["Ga", 0.5, 0.0, 0.3776], ["Ga", 0.6667, 0.3333, 0.3776], ["Ga", 0.8333, 0.6667, 0.3776], ["Ga", 0.8333, 0.1667, 0.3776], ["N", 0.1667, 0.6667, 0.3639], ["N", 0.3333, 1.0, 0.3639], ["N", 0.1667, 0.1667, 0.3639], ["N", 0.3333, 0.5, 0.3639], ["N", 0.5, 0.8333, 0.3639], ["N", 0.5, 0.3333, 0.3639], ["N", 0.6667, 0.6667, 0.3639], ["N", 0.8333, 1.0, 0.3639], ["N", 0.6667, 0.1667, 0.3639], ["N", 0.8333, 0.5, 0.3639], ["N", 0.0, 0.8333, 0.3639], ["N", 1.0, 0.3333, 0.3639], ["H", 0.3333, 1.0, 0.3421], ["H", 0.1667, 0.1667, 0.3421], ["H", 0.3333, 0.5, 0.3421], ["H", 0.5, 0.8333, 0.3421], ["H", 0.6667, 0.6667, 0.3421], ["H", 0.6667, 0.1667, 0.3421], ["H", 0.8333, 0.5, 0.3421], ["H", 0.0, 0.8333, 0.3421], ["H", 1.0, 0.3333, 0.3421], ["Ga", 0.9924, 0.498, 0.9992], ["Ga", 0.1692, 0.8337, 0.0022], ["Ga", 0.9994, 0.9981, 0.998], ["Ga", 0.1614, 0.3362, 0.0006], ["Ga", 0.3297, 0.6714, 0.0001], ["Ga", 0.3318, 0.1666, 0.9991], ["Ga", 0.4933, 0.4988, 0.9992], ["Ga", 0.6661, 0.8303, 0.9989], ["Ga", 0.5006, 0.003, 0.0007], ["Ga", 0.6614, 0.332, 0.0007], ["Ga", 0.8342, 0.6662, 0.0018], ["Ga", 0.8313, 0.1634, 0.0016], ["N", 0.1602, 0.6616, 0.0142], ["N", 0.3326, 0.0031, 0.0146], ["N", 0.1624, 0.1676, 0.0116], ["N", 0.3302, 0.5012, 0.013], ["N", 0.5008, 0.8336, 0.0131], ["N", 0.4928, 0.3343, 0.0137], ["N", 0.6622, 0.6607, 0.013], ["N", 0.8331, 0.9948, 0.0132], ["N", 0.6688, 0.1696, 0.0147], ["N", 0.8297, 0.498, 0.0145], ["N", 0.9996, 0.8361, 0.0141], ["N", 0.9978, 0.3352, 0.0143], ["Ga", 0.1653, 0.6652, 0.0556], ["Ga", 0.3337, 0.001, 0.0558], ["Ga", 0.1659, 0.1662, 0.0547], ["Ga", 0.3333, 0.5003, 0.0553], ["Ga", 0.5006, 0.8336, 0.0551], ["Ga", 0.499, 0.3336, 0.0554], ["Ga", 0.6658, 0.6656, 0.0552], ["Ga", 0.8337, 0.9988, 0.0551], ["Ga", 0.6672, 0.1673, 0.0558], ["Ga", 0.8334, 0.4994, 0.0557], ["Ga", 0.0001, 0.8343, 0.0556], ["Ga", 0.9998, 0.3342, 0.0557], ["N", 0.0, 0.5, 0.0692], ["N", 0.1667, 0.8333, 0.0692], ["N", 0.0, 0.0, 0.0692], ["N", 0.1667, 0.3333, 0.0692], ["N", 0.3333, 0.6667, 0.0692], ["N", 0.3333, 0.1667, 0.0692], ["N", 0.5, 0.5, 0.0692], ["N", 0.6667, 0.8333, 0.0692], ["N", 0.5, 0.0, 0.0692], ["N", 0.6667, 0.3333, 0.0692], ["N", 0.8333, 0.6667, 0.0692], ["N", 0.8333, 0.1667, 0.0692], ["Ga", 0.0, 0.5, 0.111], ["Ga", 0.1667, 0.8333, 0.111], ["Ga", 0.0, 0.0, 0.111], ["Ga", 0.1667, 0.3333, 0.111], ["Ga", 0.3333, 0.6667, 0.111], ["Ga", 0.3333, 0.1667, 0.111], ["Ga", 0.5, 0.5, 0.111], ["Ga", 0.6667, 0.8333, 0.111], ["Ga", 0.5, 0.0, 0.111], ["Ga", 0.6667, 0.3333, 0.111], ["Ga", 0.8333, 0.6667, 0.111], ["Ga", 0.8333, 0.1667, 0.111], ["N", 0.1667, 0.6667, 0.1247], ["N", 0.3333, 1.0, 0.1247], ["N", 0.1667, 0.1667, 0.1247], ["N", 0.3333, 0.5, 0.1247], ["N", 0.5, 0.8333, 0.1247], ["N", 0.5, 0.3333, 0.1247], ["N", 0.6667, 0.6667, 0.1247], ["N", 0.8333, 1.0, 0.1247], ["N", 0.6667, 0.1667, 0.1247], ["N", 0.8333, 0.5, 0.1247], ["N", 0.0, 0.8333, 0.1247], ["N", 1.0, 0.3333, 0.1247], ["Ga", 0.1667, 0.6667, 0.1665], ["Ga", 0.3333, 1.0, 0.1665], ["Ga", 0.1667, 0.1667, 0.1665], ["Ga", 0.3333, 0.5, 0.1665], ["Ga", 0.5, 0.8333, 0.1665], ["Ga", 0.5, 0.3333, 0.1665], ["Ga", 0.6667, 0.6667, 0.1665], ["Ga", 0.8333, 1.0, 0.1665], ["Ga", 0.6667, 0.1667, 0.1665], ["Ga", 0.8333, 0.5, 0.1665], ["Ga", 0.0, 0.8333, 0.1665], ["Ga", 1.0, 0.3333, 0.1665], ["N", 0.0, 0.5, 0.1802], ["N", 0.1667, 0.8333, 0.1802], ["N", 0.0, 0.0, 0.1802], ["N", 0.1667, 0.3333, 0.1802], ["N", 0.3333, 0.6667, 0.1802], ["N", 0.3333, 0.1667, 0.1802], ["N", 0.5, 0.5, 0.1802], ["N", 0.6667, 0.8333, 0.1802], ["N", 0.5, 0.0, 0.1802], ["N", 0.6667, 0.3333, 0.1802], ["N", 0.8333, 0.6667, 0.1802], ["N", 0.8333, 0.1667, 0.1802], ["Ga", 0.0, 0.5, 0.222], ["Ga", 0.1667, 0.8333, 0.222], ["Ga", 0.0, 0.0, 0.222], ["Ga", 0.1667, 0.3333, 0.222], ["Ga", 0.3333, 0.6667, 0.222], ["Ga", 0.3333, 0.1667, 0.222], ["Ga", 0.5, 0.5, 0.222], ["Ga", 0.6667, 0.8333, 0.222], ["Ga", 0.5, 0.0, 0.222], ["Ga", 0.6667, 0.3333, 0.222], ["Ga", 0.8333, 0.6667, 0.222], ["Ga", 0.8333, 0.1667, 0.222], ["N", 0.1667, 0.6667, 0.2357], ["N", 0.3333, 1.0, 0.2357], ["N", 0.1667, 0.1667, 0.2357], ["N", 0.3333, 0.5, 0.2357], ["N", 0.5, 0.8333, 0.2357], ["N", 0.5, 0.3333, 0.2357], ["N", 0.6667, 0.6667, 0.2357], ["N", 0.8333, 1.0, 0.2357], ["N", 0.6667, 0.1667, 0.2357], ["N", 0.8333, 0.5, 0.2357], ["N", 0.0, 0.8333, 0.2357], ["N", 1.0, 0.3333, 0.2357], ["H", 0.3333, 1.0, 0.2575], ["H", 0.1667, 0.1667, 0.2575], ["H", 0.3333, 0.5, 0.2575], ["H", 0.5, 0.8333, 0.2575], ["H", 0.6667, 0.6667, 0.2575], ["H", 0.6667, 0.1667, 0.2575], ["H", 0.8333, 0.5, 0.2575], ["H", 0.0, 0.8333, 0.2575], ["H", 1.0, 0.3333, 0.2575], ["Ge", 0.3008, 0.5323, 0.9431], ["Sc", 0.3889, 0.5981, 0.7237], ["O", 0.4762, 0.4357, 0.8198], ["O", 0.9509, 0.4403, 0.6379], ["Ge", 0.9681, 0.3129, 0.9461], ["Sc", 0.7792, 0.8213, 0.7155], ["O", 0.0565, 0.7622, 0.7937], ["O", 0.4785, 0.1096, 0.6798], ["O", 0.044, 0.9766, 0.9561], ["Ge", 0.3179, 0.8565, 0.7197], ["O", 0.8674, 0.2942, 0.8551], ["Sc", 0.7633, 0.4756, 0.9351], ["O", 0.4117, 0.6309, 0.8539], ["O", 0.3494, 0.7921, 0.8862], ["O", 0.3704, 0.9648, 0.8004], ["O", 0.4676, 0.9497, 0.7399], ["O", 0.2602, 0.144, 0.713], ["O", 0.9452, 0.451, 0.9591], ["Sc", 0.1807, 0.8561, 0.884], ["O", 0.249, 0.5087, 0.9073], ["Ge", 0.1372, 0.9794, 0.7241], ["O", 0.686, 0.5921, 0.9215], ["O", 0.7748, 0.5841, 0.8162], ["O", 0.8743, 0.6659, 0.9631], ["O", 0.1693, 0.4841, 0.6899], ["O", 0.3999, 0.8433, 0.6872], ["O", 0.2055, 0.0647, 0.8046], ["O", 0.3219, 0.4054, 0.7259], ["O", 0.9593, 0.45, 0.7321], ["Ge", 0.8454, 0.4826, 0.6584], ["O", 0.2055, 0.3582, 0.6402], ["O", 0.5812, 0.7797, 0.7306], ["O", 0.5033, 0.9695, 0.6349], ["O", 0.4926, 0.5727, 0.7651], ["Ge", 0.2004, 0.1027, 0.934], ["O", 0.1536, 0.3748, 0.9591], ["O", 0.281, 0.0227, 0.9157], ["O", 0.1553, 0.2023, 0.9137], ["O", 0.4838, 0.3662, 0.6842], ["Sc", 0.498, 0.1473, 0.9359], ["O", 0.2224, 0.9102, 0.7485], ["O", 0.9974, 0.1032, 0.8587], ["Ge", 0.5085, 0.2596, 0.6603], ["O", 0.2084, 0.8717, 0.642], ["O", 0.5119, 0.0359, 0.9637], ["Ge", 0.9109, 0.595, 0.7939], ["O", 0.8765, 0.158, 0.9642], ["O", 0.9036, 0.9903, 0.8053], ["O", 0.6181, 0.9104, 0.7808], ["O", 0.9691, 0.8012, 0.8543], ["Sc", 0.0292, 0.8101, 0.6673], ["Ge", 0.2057, 0.9273, 0.7859], ["Ge", 0.5308, 0.5938, 0.837], ["O", 0.8453, 0.5063, 0.8658], ["O", 0.3119, 0.6716, 0.9611], ["Ge", 0.6055, 0.7488, 0.7722], ["O", 0.128, 0.65, 0.8641], ["O", 0.4322, 0.597, 0.6787], ["O", 0.2338, 0.6736, 0.7288], ["O", 0.71, 0.1277, 0.8082], ["Sc", 0.5738, 0.4374, 0.7822], ["O", 0.2983, 0.6529, 0.6368], ["O", 0.5582, 0.2524, 0.797], ["Ge", 0.0254, 0.8024, 0.9471], ["O", 0.694, 0.1777, 0.7432], ["O", 0.5355, 0.3411, 0.7421], ["Sc", 0.3982, 0.1253, 0.8297], ["O", 0.6657, 0.3491, 0.6386], ["O", 0.6454, 0.9433, 0.863], ["O", 0.7818, 0.7817, 0.7622], ["O", 0.3362, 0.1897, 0.9594], ["O", 0.6651, 0.808, 0.6386], ["O", 0.46, 0.5357, 0.9556], ["Ge", 0.078, 0.5539, 0.7077], ["Ge", 0.9897, 0.4788, 0.852], ["O", 0.5755, 0.1926, 0.853], ["Sc", 0.7245, 0.295, 0.8243], ["Ge", 0.9034, 0.9679, 0.7686], ["Ge", 0.266, 0.5138, 0.6584], ["O", 0.9491, 0.4786, 0.8134], ["O", 0.5374, 0.7425, 0.9119], ["Ge", 0.6166, 0.6835, 0.9364], ["O", 0.716, 0.6774, 0.6856], ["O", 0.1337, 0.438, 0.8581], ["Ge", 0.5909, 0.6426, 0.6603], ["O", 0.7556, 0.3976, 0.6892], ["O", 0.5363, 0.5131, 0.6354], ["Sc", 0.0626, 0.2576, 0.8837], ["O", 0.828, 0.1221, 0.6384], ["O", 0.8418, 0.0211, 0.7399], ["O", 0.928, 0.2831, 0.9101], ["O", 0.1732, 0.8233, 0.9636], ["Sc", 0.7167, 0.9623, 0.8229], ["O", 0.7893, 0.5057, 0.7667], ["O", 0.569, 0.0335, 0.9085], ["Sc", 0.7089, 0.1999, 0.8854], ["Ge", 0.2666, 0.6068, 0.874], ["Sc", 0.5619, 0.0706, 0.7771], ["Ge", 0.3822, 0.9471, 0.6603], ["Sc", 0.0564, 0.9958, 0.8376], ["O", 0.0186, 0.7697, 0.9114], ["Ge", 0.402, 0.311, 0.7178], ["O", 0.62, 0.7376, 0.8128], ["O", 0.2391, 0.0131, 0.8568], ["O", 0.8707, 0.6447, 0.6408], ["Sc", 0.7517, 0.3699, 0.7312], ["O", 0.6603, 0.6301, 0.8633], ["O", 0.3681, 0.1733, 0.637], ["Ge", 0.5337, 0.8773, 0.8925], ["O", 0.9553, 0.9491, 0.642], ["O", 0.6331, 0.3457, 0.9631], ["O", 0.2021, 0.8914, 0.6982], ["O", 0.0659, 0.9969, 0.7576], ["Ge", 0.8172, 0.6407, 0.8533], ["O", 0.9812, 0.8911, 0.7033], ["O", 0.7575, 0.9587, 0.6882], ["O", 0.0082, 0.6242, 0.6826], ["Ge", 0.812, 0.9731, 0.6531], ["O", 0.6637, 0.3043, 0.9114], ["O", 0.7029, 0.815, 0.9612], ["Sc", 0.6611, 0.0052, 0.7228]]}, "structure_after_r2scan": {"lattice_angstrom": [[9.567, 5.524, 0.0], [-9.567, 5.524, 0.0], [0.0, 0.0, 46.791]], "sites_fractional": [["Ga", 0.9984, 0.4958, 0.6005], ["Ga", 0.1778, 0.8386, 0.6009], ["Ga", 0.9982, 0.9962, 0.6015], ["Ga", 0.1735, 0.3366, 0.6016], ["Ga", 0.3313, 0.6646, 0.5985], ["Ga", 0.3393, 0.169, 0.5993], ["Ga", 0.5053, 0.5026, 0.5976], ["Ga", 0.6643, 0.8283, 0.5974], ["Ga", 0.5031, 0.9991, 0.597], ["Ga", 0.6673, 0.3342, 0.5986], ["Ga", 0.8394, 0.6641, 0.6008], ["Ga", 0.8365, 0.1661, 0.6001], ["N", 0.1635, 0.6666, 0.5864], ["N", 0.3367, 0.0017, 0.5848], ["N", 0.1662, 0.1644, 0.5882], ["N", 0.337, 0.5005, 0.5852], ["N", 0.4998, 0.8285, 0.5846], ["N", 0.5025, 0.3352, 0.5848], ["N", 0.6762, 0.6686, 0.5854], ["N", 0.8338, 0.9964, 0.586], ["N", 0.6715, 0.1691, 0.5859], ["N", 0.8344, 0.4991, 0.5855], ["N", 0.006, 0.834, 0.5879], ["N", 0.0048, 0.3321, 0.5867], ["Ga", 0.1655, 0.6668, 0.5446], ["Ga", 0.3331, 0.9999, 0.5438], ["Ga", 0.1662, 0.1666, 0.5453], ["Ga", 0.3333, 0.4997, 0.544], ["Ga", 0.4997, 0.8321, 0.5434], ["Ga", 0.5003, 0.3334, 0.5437], ["Ga", 0.6686, 0.6669, 0.5439], ["Ga", 0.8339, 0.9999, 0.5443], ["Ga", 0.6679, 0.1676, 0.5442], ["Ga", 0.8337, 0.5003, 0.5442], ["Ga", 0.001, 0.8335, 0.5452], ["Ga", 0.0011, 0.3335, 0.5449], ["N", 0.0, 0.5, 0.5305], ["N", 0.1667, 0.8333, 0.5305], ["N", 0.0, 0.0, 0.5305], ["N", 0.1667, 0.3333, 0.5305], ["N", 0.3333, 0.6667, 0.5305], ["N", 0.3333, 0.1667, 0.5305], ["N", 0.5, 0.5, 0.5305], ["N", 0.6667, 0.8333, 0.5305], ["N", 0.5, 0.0, 0.5305], ["N", 0.6667, 0.3333, 0.5305], ["N", 0.8333, 0.6667, 0.5305], ["N", 0.8333, 0.1667, 0.5305], ["Ga", 0.0, 0.5, 0.4886], ["Ga", 0.1667, 0.8333, 0.4886], ["Ga", 0.0, 0.0, 0.4886], ["Ga", 0.1667, 0.3333, 0.4886], ["Ga", 0.3333, 0.6667, 0.4886], ["Ga", 0.3333, 0.1667, 0.4886], ["Ga", 0.5, 0.5, 0.4886], ["Ga", 0.6667, 0.8333, 0.4886], ["Ga", 0.5, 0.0, 0.4886], ["Ga", 0.6667, 0.3333, 0.4886], ["Ga", 0.8333, 0.6667, 0.4886], ["Ga", 0.8333, 0.1667, 0.4886], ["N", 0.1667, 0.6667, 0.4749], ["N", 0.3333, 1.0, 0.4749], ["N", 0.1667, 0.1667, 0.4749], ["N", 0.3333, 0.5, 0.4749], ["N", 0.5, 0.8333, 0.4749], ["N", 0.5, 0.3333, 0.4749], ["N", 0.6667, 0.6667, 0.4749], ["N", 0.8333, 1.0, 0.4749], ["N", 0.6667, 0.1667, 0.4749], ["N", 0.8333, 0.5, 0.4749], ["N", 0.0, 0.8333, 0.4749], ["N", 1.0, 0.3333, 0.4749], ["Ga", 0.1667, 0.6667, 0.4331], ["Ga", 0.3333, 1.0, 0.4331], ["Ga", 0.1667, 0.1667, 0.4331], ["Ga", 0.3333, 0.5, 0.4331], ["Ga", 0.5, 0.8333, 0.4331], ["Ga", 0.5, 0.3333, 0.4331], ["Ga", 0.6667, 0.6667, 0.4331], ["Ga", 0.8333, 1.0, 0.4331], ["Ga", 0.6667, 0.1667, 0.4331], ["Ga", 0.8333, 0.5, 0.4331], ["Ga", 0.0, 0.8333, 0.4331], ["Ga", 1.0, 0.3333, 0.4331], ["N", 0.0, 0.5, 0.4194], ["N", 0.1667, 0.8333, 0.4194], ["N", 0.0, 0.0, 0.4194], ["N", 0.1667, 0.3333, 0.4194], ["N", 0.3333, 0.6667, 0.4194], ["N", 0.3333, 0.1667, 0.4194], ["N", 0.5, 0.5, 0.4194], ["N", 0.6667, 0.8333, 0.4194], ["N", 0.5, 0.0, 0.4194], ["N", 0.6667, 0.3333, 0.4194], ["N", 0.8333, 0.6667, 0.4194], ["N", 0.8333, 0.1667, 0.4194], ["Ga", 0.0, 0.5, 0.3776], ["Ga", 0.1667, 0.8333, 0.3776], ["Ga", 0.0, 0.0, 0.3776], ["Ga", 0.1667, 0.3333, 0.3776], ["Ga", 0.3333, 0.6667, 0.3776], ["Ga", 0.3333, 0.1667, 0.3776], ["Ga", 0.5, 0.5, 0.3776], ["Ga", 0.6667, 0.8333, 0.3776], ["Ga", 0.5, 0.0, 0.3776], ["Ga", 0.6667, 0.3333, 0.3776], ["Ga", 0.8333, 0.6667, 0.3776], ["Ga", 0.8333, 0.1667, 0.3776], ["N", 0.1667, 0.6667, 0.3639], ["N", 0.3333, 1.0, 0.3639], ["N", 0.1667, 0.1667, 0.3639], ["N", 0.3333, 0.5, 0.3639], ["N", 0.5, 0.8333, 0.3639], ["N", 0.5, 0.3333, 0.3639], ["N", 0.6667, 0.6667, 0.3639], ["N", 0.8333, 1.0, 0.3639], ["N", 0.6667, 0.1667, 0.3639], ["N", 0.8333, 0.5, 0.3639], ["N", 0.0, 0.8333, 0.3639], ["N", 1.0, 0.3333, 0.3639], ["H", 0.3333, 1.0, 0.3421], ["H", 0.1667, 0.1667, 0.3421], ["H", 0.3333, 0.5, 0.3421], ["H", 0.5, 0.8333, 0.3421], ["H", 0.6667, 0.6667, 0.3421], ["H", 0.6667, 0.1667, 0.3421], ["H", 0.8333, 0.5, 0.3421], ["H", 0.0, 0.8333, 0.3421], ["H", 1.0, 0.3333, 0.3421], ["Ga", 0.9918, 0.4987, 0.9992], ["Ga", 0.1686, 0.8342, 0.0022], ["Ga", 0.9993, 0.9992, 0.9983], ["Ga", 0.1617, 0.3379, 0.0006], ["Ga", 0.3296, 0.6723, 0.9999], ["Ga", 0.3319, 0.1673, 0.9995], ["Ga", 0.4942, 0.4996, 0.9992], ["Ga", 0.6657, 0.8313, 0.9987], ["Ga", 0.5002, 0.0044, 0.0005], ["Ga", 0.6615, 0.3336, 0.0003], ["Ga", 0.8338, 0.6669, 0.0018], ["Ga", 0.8313, 0.1644, 0.0014], ["N", 0.1603, 0.6623, 0.0142], ["N", 0.3319, 0.0034, 0.0148], ["N", 0.1624, 0.1691, 0.0118], ["N", 0.331, 0.5024, 0.0128], ["N", 0.5007, 0.8348, 0.013], ["N", 0.4933, 0.3349, 0.0138], ["N", 0.6622, 0.662, 0.0129], ["N", 0.8326, 0.9958, 0.0132], ["N", 0.6692, 0.1711, 0.0145], ["N", 0.8298, 0.4991, 0.0145], ["N", 0.9994, 0.8369, 0.0142], ["N", 0.9978, 0.3361, 0.0143], ["Ga", 0.1653, 0.6652, 0.0556], ["Ga", 0.3336, 0.0009, 0.0558], ["Ga", 0.1659, 0.1666, 0.0548], ["Ga", 0.3334, 0.5004, 0.0552], ["Ga", 0.5005, 0.8339, 0.0549], ["Ga", 0.4992, 0.3338, 0.0554], ["Ga", 0.6657, 0.6657, 0.0551], ["Ga", 0.8335, 0.999, 0.0551], ["Ga", 0.6672, 0.1676, 0.0556], ["Ga", 0.8332, 0.4994, 0.0556], ["Ga", 0.0, 0.8344, 0.0557], ["Ga", 0.9997, 0.3343, 0.0556], ["N", 0.0, 0.5, 0.0692], ["N", 0.1667, 0.8333, 0.0692], ["N", 0.0, 0.0, 0.0692], ["N", 0.1667, 0.3333, 0.0692], ["N", 0.3333, 0.6667, 0.0692], ["N", 0.3333, 0.1667, 0.0692], ["N", 0.5, 0.5, 0.0692], ["N", 0.6667, 0.8333, 0.0692], ["N", 0.5, 0.0, 0.0692], ["N", 0.6667, 0.3333, 0.0692], ["N", 0.8333, 0.6667, 0.0692], ["N", 0.8333, 0.1667, 0.0692], ["Ga", 0.0, 0.5, 0.111], ["Ga", 0.1667, 0.8333, 0.111], ["Ga", 0.0, 0.0, 0.111], ["Ga", 0.1667, 0.3333, 0.111], ["Ga", 0.3333, 0.6667, 0.111], ["Ga", 0.3333, 0.1667, 0.111], ["Ga", 0.5, 0.5, 0.111], ["Ga", 0.6667, 0.8333, 0.111], ["Ga", 0.5, 0.0, 0.111], ["Ga", 0.6667, 0.3333, 0.111], ["Ga", 0.8333, 0.6667, 0.111], ["Ga", 0.8333, 0.1667, 0.111], ["N", 0.1667, 0.6667, 0.1247], ["N", 0.3333, 1.0, 0.1247], ["N", 0.1667, 0.1667, 0.1247], ["N", 0.3333, 0.5, 0.1247], ["N", 0.5, 0.8333, 0.1247], ["N", 0.5, 0.3333, 0.1247], ["N", 0.6667, 0.6667, 0.1247], ["N", 0.8333, 1.0, 0.1247], ["N", 0.6667, 0.1667, 0.1247], ["N", 0.8333, 0.5, 0.1247], ["N", 0.0, 0.8333, 0.1247], ["N", 1.0, 0.3333, 0.1247], ["Ga", 0.1667, 0.6667, 0.1665], ["Ga", 0.3333, 1.0, 0.1665], ["Ga", 0.1667, 0.1667, 0.1665], ["Ga", 0.3333, 0.5, 0.1665], ["Ga", 0.5, 0.8333, 0.1665], ["Ga", 0.5, 0.3333, 0.1665], ["Ga", 0.6667, 0.6667, 0.1665], ["Ga", 0.8333, 1.0, 0.1665], ["Ga", 0.6667, 0.1667, 0.1665], ["Ga", 0.8333, 0.5, 0.1665], ["Ga", 0.0, 0.8333, 0.1665], ["Ga", 1.0, 0.3333, 0.1665], ["N", 0.0, 0.5, 0.1802], ["N", 0.1667, 0.8333, 0.1802], ["N", 0.0, 0.0, 0.1802], ["N", 0.1667, 0.3333, 0.1802], ["N", 0.3333, 0.6667, 0.1802], ["N", 0.3333, 0.1667, 0.1802], ["N", 0.5, 0.5, 0.1802], ["N", 0.6667, 0.8333, 0.1802], ["N", 0.5, 0.0, 0.1802], ["N", 0.6667, 0.3333, 0.1802], ["N", 0.8333, 0.6667, 0.1802], ["N", 0.8333, 0.1667, 0.1802], ["Ga", 0.0, 0.5, 0.222], ["Ga", 0.1667, 0.8333, 0.222], ["Ga", 0.0, 0.0, 0.222], ["Ga", 0.1667, 0.3333, 0.222], ["Ga", 0.3333, 0.6667, 0.222], ["Ga", 0.3333, 0.1667, 0.222], ["Ga", 0.5, 0.5, 0.222], ["Ga", 0.6667, 0.8333, 0.222], ["Ga", 0.5, 0.0, 0.222], ["Ga", 0.6667, 0.3333, 0.222], ["Ga", 0.8333, 0.6667, 0.222], ["Ga", 0.8333, 0.1667, 0.222], ["N", 0.1667, 0.6667, 0.2357], ["N", 0.3333, 1.0, 0.2357], ["N", 0.1667, 0.1667, 0.2357], ["N", 0.3333, 0.5, 0.2357], ["N", 0.5, 0.8333, 0.2357], ["N", 0.5, 0.3333, 0.2357], ["N", 0.6667, 0.6667, 0.2357], ["N", 0.8333, 1.0, 0.2357], ["N", 0.6667, 0.1667, 0.2357], ["N", 0.8333, 0.5, 0.2357], ["N", 0.0, 0.8333, 0.2357], ["N", 1.0, 0.3333, 0.2357], ["H", 0.3333, 1.0, 0.2575], ["H", 0.1667, 0.1667, 0.2575], ["H", 0.3333, 0.5, 0.2575], ["H", 0.5, 0.8333, 0.2575], ["H", 0.6667, 0.6667, 0.2575], ["H", 0.6667, 0.1667, 0.2575], ["H", 0.8333, 0.5, 0.2575], ["H", 0.0, 0.8333, 0.2575], ["H", 1.0, 0.3333, 0.2575], ["Ge", 0.3001, 0.5361, 0.9427], ["Sc", 0.3944, 0.6071, 0.7246], ["O", 0.4769, 0.4576, 0.819], ["O", 0.9552, 0.4509, 0.6383], ["Ge", 0.968, 0.3175, 0.946], ["Sc", 0.7837, 0.8347, 0.7157], ["O", 0.0548, 0.7865, 0.7981], ["O", 0.4903, 0.1184, 0.6795], ["O", 0.0441, 0.98, 0.9564], ["Ge", 0.3216, 0.8658, 0.7187], ["O", 0.8595, 0.3087, 0.8547], ["Sc", 0.7647, 0.4828, 0.9343], ["O", 0.4043, 0.6447, 0.8529], ["O", 0.3466, 0.8009, 0.8869], ["O", 0.3655, 0.984, 0.7973], ["O", 0.4702, 0.9701, 0.7383], ["O", 0.2886, 0.1494, 0.7266], ["O", 0.9444, 0.4545, 0.9594], ["Sc", 0.1754, 0.8652, 0.8839], ["O", 0.2486, 0.515, 0.9067], ["Ge", 0.143, 0.9842, 0.7244], ["O", 0.6873, 0.5998, 0.9203], ["O", 0.7747, 0.6079, 0.8167], ["O", 0.8721, 0.6693, 0.9632], ["O", 0.1545, 0.4774, 0.6884], ["O", 0.3968, 0.8475, 0.686], ["O", 0.2061, 0.0853, 0.8044], ["O", 0.3218, 0.412, 0.7249], ["O", 0.9654, 0.4682, 0.7327], ["Ge", 0.8499, 0.4947, 0.6584], ["O", 0.2081, 0.3595, 0.6403], ["O", 0.5858, 0.7967, 0.7301], ["O", 0.5037, 0.9722, 0.6345], ["O", 0.4912, 0.5906, 0.7645], ["Ge", 0.2001, 0.1087, 0.9349], ["O", 0.153, 0.3814, 0.9594], ["O", 0.2766, 0.0285, 0.9156], ["O", 0.1604, 0.2159, 0.9161], ["O", 0.4737, 0.3633, 0.6839], ["Sc", 0.4998, 0.1561, 0.936], ["O", 0.2032, 0.8887, 0.7478], ["O", 0.0169, 0.1277, 0.8592], ["Ge", 0.5143, 0.2664, 0.6605], ["O", 0.2089, 0.8775, 0.6415], ["O", 0.5096, 0.0431, 0.964], ["Ge", 0.9126, 0.6178, 0.7952], ["O", 0.8758, 0.162, 0.9639], ["O", 0.9007, 0.0034, 0.806], ["O", 0.6249, 0.9346, 0.7782], ["O", 0.9643, 0.8183, 0.8569], ["Sc", 0.0342, 0.8222, 0.6668], ["Ge", 0.1961, 0.9447, 0.7841], ["Ge", 0.5277, 0.6139, 0.8362], ["O", 0.8392, 0.5217, 0.8662], ["O", 0.3127, 0.6757, 0.9609], ["Ge", 0.6047, 0.7681, 0.7711], ["O", 0.1226, 0.6625, 0.865], ["O", 0.4292, 0.6017, 0.6792], ["O", 0.2425, 0.681, 0.7269], ["O", 0.7003, 0.1418, 0.8081], ["Sc", 0.5798, 0.4608, 0.7823], ["O", 0.2978, 0.653, 0.6367], ["O", 0.557, 0.2724, 0.7964], ["Ge", 0.0244, 0.8052, 0.9473], ["O", 0.6994, 0.1975, 0.7433], ["O", 0.5542, 0.3761, 0.7414], ["Sc", 0.3935, 0.1361, 0.8284], ["O", 0.6698, 0.3587, 0.6386], ["O", 0.643, 0.9605, 0.8628], ["O", 0.7794, 0.7935, 0.763], ["O", 0.3369, 0.1932, 0.9601], ["O", 0.6661, 0.816, 0.639], ["O", 0.4596, 0.5396, 0.9544], ["Ge", 0.0823, 0.5629, 0.7071], ["Ge", 0.9835, 0.4924, 0.8526], ["O", 0.5705, 0.2065, 0.8525], ["Sc", 0.7204, 0.3122, 0.8241], ["Ge", 0.9054, 0.9776, 0.7696], ["Ge", 0.263, 0.5141, 0.6587], ["O", 0.9475, 0.4984, 0.8143], ["O", 0.5383, 0.7511, 0.9111], ["Ge", 0.6157, 0.689, 0.9354], ["O", 0.7137, 0.6885, 0.6862], ["O", 0.1275, 0.4512, 0.8584], ["Ge", 0.5884, 0.6512, 0.6607], ["O", 0.7578, 0.4129, 0.6892], ["O", 0.5365, 0.5208, 0.636], ["Sc", 0.0778, 0.2772, 0.885], ["O", 0.8307, 0.1301, 0.6384], ["O", 0.8535, 0.036, 0.7402], ["O", 0.9335, 0.2927, 0.9099], ["O", 0.1713, 0.8244, 0.9638], ["Sc", 0.7108, 0.979, 0.8217], ["O", 0.7959, 0.5268, 0.7676], ["O", 0.566, 0.0407, 0.9088], ["Sc", 0.7016, 0.2032, 0.8838], ["Ge", 0.2615, 0.6185, 0.874], ["Sc", 0.5587, 0.092, 0.7759], ["Ge", 0.3849, 0.9568, 0.6599], ["Sc", 0.058, 0.0086, 0.8375], ["O", 0.0151, 0.7686, 0.9119], ["Ge", 0.4091, 0.3226, 0.719], ["O", 0.6101, 0.7581, 0.812], ["O", 0.2385, 0.0195, 0.8558], ["O", 0.8732, 0.6548, 0.6409], ["Sc", 0.7593, 0.3916, 0.7316], ["O", 0.6563, 0.6519, 0.8629], ["O", 0.374, 0.1735, 0.6372], ["Ge", 0.5314, 0.8859, 0.8924], ["O", 0.9567, 0.9561, 0.6423], ["O", 0.6352, 0.3543, 0.9629], ["O", 0.215, 0.9153, 0.6967], ["O", 0.0635, 0.989, 0.7591], ["Ge", 0.8131, 0.6582, 0.8544], ["O", 0.9882, 0.9046, 0.7036], ["O", 0.7649, 0.9728, 0.6888], ["O", 0.0139, 0.6383, 0.6829], ["Ge", 0.8137, 0.9815, 0.6534], ["O", 0.6653, 0.3105, 0.9112], ["O", 0.7002, 0.8173, 0.961], ["Sc", 0.6704, 0.0235, 0.7243]]}, "definitions": "The barrier for holes is the channel's valence edge less the insulator's, and that for electrons is the insulator's conduction edge less the channel's. By our own rule, the glass's valence edge passes over one filled level for every 20 anions, which in oxides usually puts it 0.2 to 0.7 eV under the highest, and with nitrogen can put it further. Its conduction edge passes over up to as many empty levels that are spread over fewer than ten atoms.", "run_times": ["r²SCAN and HSE06 on the channel's crystal (4 atoms): 11 s on 16 vCPUs (Intel Xeon).", "melt, quench and vibrations of the glass with PET-MAD, 6 runs (112 atoms): 1,187 to 1,273 s each on 4 vCPUs (Intel Xeon).", "r²SCAN relaxation of the glass in the DFT code, 6 runs (112 atoms): 120 to 561 s each on 16 vCPUs (AMD EPYC).", "levels of the glass in the DFT code, once with HSE06 and twice with dielectric-dependent PBE0, 6 runs (112 atoms): 342 to 912 s each on 16 vCPUs (AMD EPYC, Intel Xeon).", "melt and quench of the insulator on the channel with PET-MAD, 10 runs (289 atoms): 806 to 1,917 s each on 16 vCPUs (AMD EPYC, Intel Xeon).", "r²SCAN relaxation of the stack in the DFT code, 10 runs (379 atoms): 399 to 1,621 s each on 16 vCPUs (AMD EPYC, Intel Xeon)."]}